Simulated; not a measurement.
{"step": "Rh(acac)(CO)2* → Rh(CO)2* + acac*", "covered_by": "H*, 8 in the cell, or 5.1 a nm²", "abbreviations": {"acac": "acetylacetonate, C5H7O2"}, "face": "Rh(111)", "about": "Part of a network of reactions for the thermal atomic layer deposition of Rh on itself. The slab was cut from the crystal at rev-vdW-DF2's lattice (a = 3.811 Å), and is 6.6 Å thick, with its lowest 50% of atoms held. In rev-vdW-DF2's tests of this slab with Cl, CO and an adatom, a finer k-mesh than the energies' moved an energy of adsorption by up to 0.01 eV (0.6%), a wider cell (where the site was the same) by 0.04 eV (2.1%), and more held layers by 0.06 eV (3.0%), where the percentages are of those energies' mean size. The clean slab has no moment in rev-vdW-DF2, but r²SCAN+rVV10 has a magnetic state that is 3 meV an atom lower, which isn't used.", "method": "Plane-wave PAW DFT in our DFT code. rev-vdW-DF2 made the structures and vibrations, from starts that learned potentials proposed, and r²SCAN+rVV10, optB88-vdW and RPBE are single points on those structures. optB88-vdW is close kin to rev-vdW-DF2, so their agreement shows little. RPBE has no dispersion, so it binds large fragments too weakly, to the slab and to each other. A star marks what is adsorbed. Energies are electronic, with no zero-point energy unless they say so. PET-MAD ran with D3 dispersion. The slab is Rh100, with its lowest 50 atoms held, in a cell of 1.57 nm² by 25 Å, with a dipole correction. Its k-mesh is 2×2 shifted for structures and 3×3 for energies, which are extrapolated from a Gaussian smearing of 0.2 eV. Each energy had a search for lower electronic states. rev-vdW-DF2's also tested for a magnet, and the other methods have spin only where it found one. In a bond or a structure the slab's atoms are marked (s) and the layer's (l), and z is from the slab's highest atom under the layer alone. Atoms count as bonded within 1.22 times the sum of their covalent radii plus 0.1 Å, and hollows of different stacking aren't told apart. Wavenumbers are with the slab held still, so by the reduced mass the stretch of a bond to one of its atoms is too low, by up to about half where that atom is much the lighter. The layer is held still too, so the stretch of a heavy atom's bond to one of its light atoms can be several times too low. The layer's copies are spectators, and whatever the equation names is added to them. Every structure has that same count, which stay whole on the slab but are arranged anew, and its energy is taken against the layer alone, as its own search arranged it, which needn't be the lowest way. What is added can squeeze the spectators into the rest of a small cell, which can cost more than on a wide face at this coverage. Only a metal atom that is added, bare or in a complex, may bond to spectators, and not if one of its ligands is their like. Any other bond to one counts as another species, and so as another step. Whether such a layer would form, or last at a process's temperature, isn't tested here. Each reactant and product is at its lowest found, in a cell of its own with the whole layer. But Rh(acac)(CO)2* was sought by landing the free molecule, so a lower form may lie behind a barrier. A path may pass through such a form, and the values still count from the given one.", "the_layer_alone_in_rev-vdW-DF2": {"copies_by_their_bonds": {"H to 3 Rh": 8}}, "search": "The learned potential PET-MAD began 32 scans, tried tops in 80 further arrangements of the spectators, and refined the lowest. DFT tried 3 of its lowest paths, and a lower one may exist. Moves between sites, of the spectators too, are taken to be faster than the step.", "known_errors": ["Against 15 barriers of small molecules on Ru, Rh, Ir and NiAl, derived from measurements (three are those of functionals that match molecular beams, one of them RPBE), the mean absolute error was 0.41 eV (46% of the mean size) in rev-vdW-DF2, 0.50 (55%) in r²SCAN+rVV10, 0.35 (39%) in optB88-vdW and 0.16 (18%) in RPBE. On average rev-vdW-DF2 put the 7 from the gas 0.56 eV (77%) too low, the 5 splittings on the surface 0.29 eV (31%) too low and the 3 recombinations 0.28 eV (22%) too high. In rev-vdW-DF2, 29 differences between them of over 0.2 eV (0.87 on average) were 58% off, and 86% had the right sign. So rev-vdW-DF2 missed our pass mark (0.2 eV and 25%, with differences under 50% off and 85% right in sign). RPBE met it. Trends between faces are barely tested. No measured case had a halogen, a precursor or a large ligand, or was on Mo or a silicide.", "In all 26 whole reactions that were checked against tabulated enthalpies (of metal halides, carbonyls and RuO₄), all four methods put the way from the gaseous precursor to the film too far uphill, by a mean 1.6 to 1.9 eV a molecule (47% to 57% of the mean size). Their spread doesn't show this error, and how it's shared among the steps is unknown.", "That check is of clean faces. Among spectators only two values were checked, water's binding among O on Ru and CO's barrier to burning among O on Rh (with 0.44 of a layer, against the measured 0.5), and the mean absolute error was 0.18 eV (20% of the mean size) in rev-vdW-DF2, 0.33 (37%) in r²SCAN+rVV10, 0.18 (21%) in optB88-vdW and 0.27 (30%) in RPBE. These are too few for a pass.", "A lower arrangement may exist. A fragment that is no step's reactant has seldom had such a start.", "Of 161 random states and tops on covered faces, a search twice as long from another seed found one lower by over 0.1 eV for 29 (18%), by 1.12 eV at most, and only a higher one for 25. It found one for 1 of the 2 that had none.", "In 14 random cases with no spin in the narrower cells, VASP's r²SCAN+rVV10 gave the saddles' heights over their two ends within 0.008 eV of this program's on average (1.0% of their mean size), and 0.04 eV at worst."], "outcome": "The top is a saddle that was converged on DFT's forces, with a negative curvature along its mode. DFT relaxations from its two sides gave the structures before and after it. Those could stop at 0.05 eV/Å, so either may be a shelf and no true minimum. It's the highest point of a path of several stages, not all of which DFT followed.", "top_above_the_reactants_eV": {"covered": {"rev-vdW-DF2": 1.04, "r²SCAN+rVV10": 1.02, "optB88-vdW": 1.08, "RPBE": 1.1, "range": "0.08 eV, 8% of their mean size (0.06 eV without RPBE)"}, "clean": {"rev-vdW-DF2": 0.96, "r²SCAN+rVV10": 0.95, "optB88-vdW": 0.98, "RPBE": 0.9}}, "top_above_the_free_molecule_eV": {"covered": {"rev-vdW-DF2": -2.13, "r²SCAN+rVV10": -2.8, "optB88-vdW": -2.14, "RPBE": 0.43, "range": "3.23 eV, 172% of their mean size (0.67 eV without RPBE)", "signs": "differ, but only by RPBE's"}, "clean": {"rev-vdW-DF2": -2.31, "r²SCAN+rVV10": -2.99, "optB88-vdW": -2.29, "RPBE": 0.23}}, "rise_of_the_top_from_the_clean_face_eV": {"rev-vdW-DF2": 0.19, "r²SCAN+rVV10": 0.2, "optB88-vdW": 0.15, "RPBE": 0.2, "range": "0.05 eV, 27% of their mean size (0.05 eV without RPBE)", "signs": "agree"}, "entrance": "PET-MAD pressed the molecule through the layer onto the slab and lifted it off in several ways, and DFT relaxed only the highest point of the lowest one or two, with the height of its centre held and springs that keep its bonds from stretching far, which can raise it. A point whose layer then moved by over 0.8 Å is passed over, so the easiest way in may be lower. It lay 2.9 Å from the slab, and at -0.90 eV against the free molecule in rev-vdW-DF2. So no clear barrier over the gas was seen, but the potential may hide one further in.", "rates": {"about": "By transition-state theory, at kT/h over the highest in free energy of the top and the two sides, with no tunnelling, diffusion or count of equivalent paths. Where two fragments meet, a constant is per site, and is to be multiplied by both coverages. The adsorbate's atoms vibrate harmonically on a rigid slab, with imaginary modes and those under 50 cm⁻¹ raised to that, which understates the entropy of what is loosely bound. They leave out the layer's own vibrations and the entropy of its arrangements. The products apart have no energy here, so no rise to them is counted.", "°C": [200, 300, 400], "forward": {"rev-vdW-DF2_zero_point_change_to_the_top_eV": -0.07, "rev-vdW-DF2_prefactor_over_the_top_at_300_°C_per_s": "1.3e+13", "log10_rate_constant_per_s": {"rev-vdW-DF2": [2.7, 4.5, 5.9], "r²SCAN+rVV10": [2.9, 4.7, 6.0], "optB88-vdW": [2.3, 4.2, 5.6], "RPBE": [2.0, 4.0, 5.4], "range": [0.9, 0.7, 0.6], "range_without_RPBE": [0.6, 0.5, 0.4]}}, "from_the_gas": {"about": "Of an ideal gas that is trapped at every collision, and then either leaves or takes this step, on 15 sites a nm². It assumes a free way to where the path begins, which may be a ready hole in the layer, so the real chance may be orders of magnitude lower.", "collisions_per_site_and_s_at_10_Pa": [5000.0, 4600.0, 4200.0], "log10_chance_per_collision_if_the_way_in_is_free": {"rev-vdW-DF2": [0.0, 0.0, 0.0], "r²SCAN+rVV10": [0.0, 0.0, 0.0], "optB88-vdW": [0.0, 0.0, 0.0], "RPBE": [-10.1, -9.3, -8.7], "range": [10.1, 9.3, 8.7], "range_without_RPBE": [0.0, 0.0, 0.0]}}}, "in_rev-vdW-DF2": {"apart": {"Rh(acac)(CO)2*": "Rh to 3 Rh; C to 1 Rh (×3)"}, "along_the_path": {"before": {"eV_against_the_top_on_the_structures_mesh": -0.72, "parting_Rh1–O7_Å": 2.07, "bonded": "Rh to 3 Rh; C to 1 Rh (×4); O to 1 Rh"}, "top": {"eV_against_the_top_on_the_structures_mesh": 0.0, "parting_Rh1–O7_Å": 2.43, "bonded": "Rh to 3 Rh; C to 1 Rh (×5); O to 1 Rh"}, "after": {"eV_against_the_top_on_the_structures_mesh": -0.33, "parting_Rh1–O7_Å": 4.02, "bonded": "Rh to 3 Rh; O to 1 Rh (×2); C to 1 Rh (×3)"}}, "at_the_top": {"bonds_to_the_slab_Å": {"Rh1–Rh(s)": [2.48, 2.78, 2.81], "C6–Rh(s)": [2.33], "C8–Rh(s)": [2.23], "C10–Rh(s)": [2.39], "O15–Rh(s)": [2.08], "C16–Rh(s)": [1.97], "C18–Rh(s)": [1.96]}, "own_bonds_Å": {"C2–C6": 1.51, "C6–O7": 1.28, "C6–C8": 1.49, "C8–C10": 1.45, "C10–C11": 1.51, "C10–O15": 1.31, "Rh1–C16": 1.99, "C16–O17": 1.18, "Rh1–C18": 2.0, "C18–O19": 1.18}, "bader_charge_e": -0.66, "bader_charges_e": {"Rh1": 0.4, "C2": 0.0, "C6": 0.73, "O7": -1.1, "C8": -0.12, "C10": 0.67, "C11": 0.02, "O15": -1.03, "C16": 0.83, "O17": -1.08, "C18": 0.84, "O19": -1.08}, "work_function_eV": {"the_layer_alone": 5.48, "with_it": 5.05}, "wavenumbers_cm-1": "140i 42 48 56 60 64 91 105 123 130 167 188 196 200 209 216 238 266 358 379 380 389 390 410 438 446 486 496 548 603 804 862 887 949 970 984 985 1130 1172 1289 1334 1341 1346 1394 1405 1412 1414 1424 1782 1803 2917 2920 2981 2984 3018 3033 3038", "to_the_nearest_spectators_Å": ["H13–H(l) 2.93", "C18–H(l) 3.22", "C16–H(l) 3.35"], "structure_Å": "Rh1 0.00 0.00 2.12; C2 -4.38 -0.49 3.01; H3 -5.45 -0.49 2.76; H4 -4.27 -0.36 4.10; H5 -3.93 -1.45 2.73; C6 -3.64 0.64 2.34; O7 -2.36 0.58 2.27; C8 -4.38 1.92 2.16; H9 -5.39 1.87 2.58; C10 -3.73 3.20 2.26; C11 -4.35 4.30 3.09; H12 -3.97 4.21 4.12; H13 -5.45 4.22 3.11; H14 -4.06 5.29 2.71; O15 -2.47 3.36 1.95; C16 1.92 0.54 2.14; O17 2.59 0.73 3.10; C18 0.48 -1.94 2.10; O19 0.60 -2.63 3.05; Rh(s) 0.59 -1.85 0.14; Rh(s) -0.75 0.53 -0.17; Rh(s) 1.96 0.52 0.18; Rh(s) -3.41 0.46 0.02; Rh(s) -4.75 2.80 0.15; Rh(s) -2.07 2.85 -0.03; H(l) -7.44 4.36 0.97; H(l) 0.65 -4.94 0.95; H(l) 4.67 2.03 0.95"}}, "run_times": ["a search for a fragment's layers with the learned potential PET-MAD (137 atoms): 1,607 s on 16 vCPUs (AMD EPYC).", "anneals by molecular dynamics, and relaxations with a learned potential, and not DFT (108 atoms): 67 s on one shared H100.", "relaxations with a learned potential, and not DFT (108 atoms): 1 s on one shared H100.", "rev-vdW-DF2 relaxation of a slab in our DFT code, 4 runs (108 atoms): 54 to 100 s each on 16 vCPUs (AMD EPYC, Intel Xeon).", "rev-vdW-DF2 single point on a slab in our DFT code, with a search for lower electronic states, 4 runs (108 to 127 atoms): 47 to 1,775 s each on 16 vCPUs (AMD EPYC).", "a search for a fragment's poses with the learned potential PET-MAD (119 atoms): 940 s on 16 vCPUs (AMD EPYC).", "a search for a step's saddles with the learned potential PET-MAD, 2 runs (119 to 127 atoms): 2,220 to 3,107 s each on 16 vCPUs (AMD EPYC).", "a search for a fragment's poses among spectators with the learned potential PET-MAD (127 atoms): 1,590 s on 16 vCPUs (AMD EPYC).", "rev-vdW-DF2 search for a saddle and its ends in our DFT code, with the learned potential PET-MAD choosing the steps (127 atoms): 3,310 s on 16 vCPUs (AMD EPYC).", "r²SCAN+rVV10 single point on a slab in our DFT code, with a search for lower electronic states, 2 runs (108 to 127 atoms): 353 to 667 s each on 16 vCPUs (AMD EPYC).", "optB88-vdW single point on a slab in our DFT code, with a search for lower electronic states, 2 runs (108 to 127 atoms): 99 to 134 s each on 16 vCPUs (AMD EPYC).", "RPBE single point on a slab in our DFT code, with a search for lower electronic states, 2 runs (108 to 127 atoms): 66 to 124 s each on 16 vCPUs (AMD EPYC).", "rev-vdW-DF2 force constants of an adsorbate by finite differences in our DFT code, 4 runs (127 atoms): 1,136 to 1,679 s each on 16 vCPUs (AMD EPYC)."]}